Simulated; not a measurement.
{"formula": "V5Se4", "space_group": "C2/m", "property": "altermagnetism and spin splitting", "method": {"name": "r²SCAN", "program": "dft", "known_error": "Its classing of a given order agreed with a second analysis for all 137 antiferromagnets in our tests, so it is as sure as the calculated order and structure."}, "notes": ["These values belong to the calculated collinear order, which may well not be the real one, and another order would have others.", "In the calculated order, spins are opposed in all of the V1–V3 pairs at 2.57 Å and in all of the V2–V3 pairs at 2.77 Å. An element's sites are numbered as they come in the structure. The real crystal's pattern can be another.", "The remaining notes are on the crystal's structure and ground state.", "r²SCAN can give a metal moments that are too large, or that the real one lacks, and can choose the wrong order.", "r²SCAN's large moments on V made several metals' volumes over 5% too large in our tests."], "caution": "The crystal's structure or ground state is in some doubt; see the notes after the results.", "structure": {"cell": {"a": 12.833, "b": 3.817, "c": 9.039, "beta": 131.65}, "sites": [["V", "2a", 0, 0, 0], ["V", "4i", 0.3078, 0, 0.6913], ["V", "4i", 0.4053, 0, 0.0726], ["Se", "4i", 0.0652, 0, 0.3389], ["Se", "4i", 0.2629, 0, 0.1904]], "relaxed_in": "r²SCAN", "starting_structure": "a calculated one from the Materials Project"}, "values": {"is_altermagnet": false, "largest_spin_moment_within_a_sphere_μB": 2.17}, "ground_state": {"method": "r²SCAN", "program": "dft", "energy_above_hull_meV_per_atom": 63, "magnetic_order": "antiferromagnetic"}, "notes_on_the_results": {"notes": ["It isn't an altermagnet, since a translation takes one spin's atoms to the other's, which makes the two spins' bands the same at every k-point. None of the orders that were searched is one.", "The remaining notes are on the crystal's structure and ground state.", "The crystal's relaxation began in space group I4/m with 9 atoms in the primitive cell, and didn't keep that symmetry.", "The ground state's bands, in r²SCAN, touch or overlap only slightly, and that functional can close a real gap."]}}